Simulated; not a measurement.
{"formula": "Ca2PdGa", "space_group": "P2_1/m", "property": "Bader charges", "method": {"name": "r²SCAN, with Bader's analysis of the density", "program": "our DFT code", "known_error": "In our tests on over 100 crystals, our DFT code's and VASP's mean charges of an element differed by 0.01 e in the median, and by about 0.3 e at most, in perchlorates, where our DFT code's match a calculation with all the electrons."}, "notes": ["A Bader charge is not an oxidation state: in a salt it's usually smaller, and in an alloy it also counts how the atoms share the space.", "Our own script averages the atoms' charges, and gives any maximum of the density on a bond between two like atoms of a non-metal or metalloid to those atoms.", "Electrons between the atoms, as in an electride, count as an atom's unless the density has a maximum there."], "caution": "The crystal's structure or ground state is in some doubt; see the notes after the results.", "values": {"mean_charges_e": {"Ca": 1.34, "Pd": -1.65, "Ga": -1.03}, "mean_basin_volumes_Å3": {"Ca": 16.0, "Pd": 36.0, "Ga": 33.3}}, "structure": {"cell": {"a": 5.777, "b": 4.298, "c": 8.476, "beta": 105.68}, "sites": [["Ca", "2e", 0.2083, 0.25, 0.4291], ["Ca", "2e", 0.7207, 0.25, 0.9276], ["Pd", "2e", 0.1619, 0.25, 0.7804], ["Ga", "2e", 0.656, 0.25, 0.2786]], "relaxed_in": "r²SCAN", "starting_structure": "a calculated one from the Alexandria database"}, "ground_state": {"method": "r²SCAN", "program": "our DFT code", "energy_above_hull_meV_per_atom": 46, "magnetic_order": "ferromagnetic", "kind_of_order_is_decided_in_this_method": false}, "notes_on_the_results": {"notes": ["The remaining notes are on the crystal's structure and ground state.", "The magnetic order is undecided, since a rougher run with opposed spins, which are slight within the atomic spheres, ended near or below parallel spins and wasn't followed up. DFT often gives a metal weak moments that the real one lacks, so this one's may not be real."]}, "run_times": {"this_property": ["Our DFT code, r²SCAN single point with Bader charges (8 atoms, 432 k-points, spin-polarised): 46 s on 16 vCPUs (AMD EPYC)."]}}